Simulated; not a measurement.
{"formula": "CdAl4Sb4S", "space_group": "R3m", "property": "piezoelectric response", "method": {"name": "r²SCAN+rVV10, from the Berry phases and stresses of strained cells, the Born charges and the vibrations at Γ, at 0 K, with the response to a field in r²SCAN", "program": "dft", "known_error": "In our tests of r²SCAN on three crystals like wurtzite, d₃₃ was 2 to 20% from the measured one, and a soft crystal's coefficients, or those whose electrons' and atoms' parts largely cancel, can be much further off."}, "notes": ["The coefficients are the independent ones of one domain, in Voigt's notation, with x along a and y in the plane of a and b. e is for a held strain, and d for a free crystal.", "The values leave out spin–orbit coupling.", "The remaining notes are on the crystal's structure and ground state.", "Without spin–orbit coupling, a narrow gap in r²SCAN+rVV10 of a compound of Sb, Te, Hg or Tl can be too wide as well as too narrow.", "With spin–orbit coupling a gap in r²SCAN+rVV10 is usually too narrow, so it needn't be nearer the real one than the gap without."], "caution": "Some of these results are doubtful; see the notes after them.", "values": {"largest_longitudinal_e_C_per_m2": 0.13, "largest_longitudinal_d_pC_per_N": 0.8, "largest_shear_d_pC_per_N": 1.4, "size_of_hydrostatic_d_pC_per_N": 2.0, "largest_longitudinal_g_mV_m_per_N": 7.8, "largest_thickness_coupling_k2_percent": 0.1, "largest_shear_thickness_coupling_k2_percent": 0.0, "largest_clamped_film_e31f_C_per_m2": 0.08, "largest_harvesting_figure_GPa": 0.1, "e_C_per_m2": {"e15": 0.0, "e22": -0.04, "e31": -0.11, "e33": -0.13}, "d_pC_per_N": {"d15": 0.5, "d22": -0.6, "d31": -0.6, "d33": -0.8}, "elastic_constants_GPa": {"C11": 102, "C12": 36.9, "C13": 32.0, "C33": 109, "C44": 24.6, "C14": -8.7}}, "structure": {"cell": {"a": 4.325, "c": 52.529}, "sites": [["Cd", "3a", 0, 0, 0], ["Al", "3a", 0, 0, 0.1961], ["Al", "3a", 0, 0, 0.3936], ["Al", "3a", 0, 0, 0.5973], ["Al", "3a", 0, 0, 0.7948], ["Sb", "3a", 0, 0, 0.1452], ["Sb", "3a", 0, 0, 0.5465], ["Sb", "3a", 0, 0, 0.744], ["Sb", "3a", 0, 0, 0.9475], ["S", "3a", 0, 0, 0.3504]], "relaxed_in": "r²SCAN+rVV10", "starting_structure": "a calculated one, made by putting other elements into a structure from the Materials Project or the Crystallography Open Database and relaxing it with the learned potential PET-OMat"}, "ground_state": {"method": "r²SCAN+rVV10", "program": "dft", "energy_above_hull_meV_per_atom": 16, "magnetic_order": "none"}, "notes_on_the_results": {"notes": ["The longitudinal e is largest in size along c, at −0.13 C/m². Of that, +0.68 comes from the electrons with the atoms held, and −0.81 from the atoms' shifts.", "A plate's most nearly longitudinal thickness vibration has a coupling k² of up to 0.1%, with the plate's normal along c. Along it, the static permittivity with the cell held is 11.3, and the stiffness against stretching is 109 GPa. A shear thickness vibration's k² is under 0.1% in any cut.", "In a film that its substrate holds in the plane, the transverse coefficient e₃₁,f, which is the charge on its faces for a stretch in the plane, is up to 0.08 C/m² in size, with the film's normal along (x, y, z) = (0.07, 0.00, 1.00). With that normal, e₃₁,f is −0.08 C/m² for a stretch along (x, y, z) = (−0.66, 0.75, 0.05), against −0.07 for one across that. Of the −0.08, −0.58 comes from the electrons with the atoms held, and +0.50 from the atoms' shifts. The harvesting figure e₃₁,f²/ε is up to 0.1 GPa, with the normal along (x, y, z) = (0.00, −0.09, 1.00), where the film's relative permittivity is 11.3.", "In size, the largest longitudinal d is 0.8 pC/N, along c. The largest voltage coefficient g of a plate with electrodes on its faces, which is d over the free crystal's permittivity, both along its normal, is 7.8 mV m/N, along c. The largest shear coefficient of any cut is 1.4 pC/N in size, with the field along a, and the shear in a plane that contains the field. The hydrostatic coefficient, which is the polarisation that an equal pressure on all sides gives, is 2.0 pC/N in size. For a field along the polar axis, in whichever sense gives the larger result, the least of the three principal strain coefficients is 0.6 pC/N. That is no further from zero than its error of 0.8 pC/N, so its sign isn't settled.", "The electrons' and the atoms' parts largely cancel, so e and the figures that follow from it are rough."]}, "run_times": {"this_property": ["r²SCAN+rVV10 finite-difference Γ-point phonons with their ground state (10 atoms, 100 k-points): 72 s on 16 vCPUs (AMD EPYC).", "r²SCAN DFPT permittivity and Born charges with their ground state (10 atoms, 100 k-points, 200-point k-mesh for the density and further k-points of its own for the field's response): 58 s on 16 vCPUs (AMD EPYC).", "r²SCAN+rVV10 single point with Berry-phase polarisation, 5 runs (10 atoms, 11×11×11 k-mesh): 94 s to 4.3 min each on 16 vCPUs (AMD EPYC), summing to 16 min.", "Together these used 4.8 vCPU-hours."]}}